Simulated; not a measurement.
{"formula": "C2H24Co2N22O8", "space_group": "P-1", "property": "refractive index and optical absorption", "method": {"name": "r²SCAN+rVV10 by independent particles, moved to HSE06's gap, without excitons, local fields, phonons or spin–orbit coupling", "program": "dft"}, "notes": ["The onsets rest on HSE06's gap, which is too narrow in such crystals, and leave out excitons, which lower a real edge and so take back much of that error, or reverse it. In our two tests, that gap lay 0.3 and 0.4 eV above the measured edge of absorption.", "Coordinates of k are in the reciprocal axes of the conventional cell.", "The remaining notes are on the crystal's structure and ground state.", "In a crystal of molecules, the gap in r²SCAN+rVV10 was typically 35 to 45% narrower than by G₀W₀ in our tests."], "caution": "Some of these results are doubtful; see the notes after them.", "structure": {"cell": {"a": 7.078, "b": 7.197, "c": 10.091, "alpha": 96.49, "beta": 106.57, "gamma": 94.27}, "sites": [["Co", "2i", 0.0294, 0.2545, 0.2546], ["C", "2i", 0.4552, 0.3407, 0.8487], ["O", "2i", 0.045, 0.7117, 0.4909], ["O", "2i", 0.0808, 0.2047, 0.9941], ["O", "2i", 0.2793, 0.6301, 0.6539], ["O", "2i", 0.335, 0.1485, 0.1539], ["N", "2i", 0.0092, 0.5018, 0.8071], ["N", "2i", 0.0819, 0.0168, 0.3252], ["N", "2i", 0.116, 0.6896, 0.6144], ["N", "2i", 0.1655, 0.1964, 0.1186], ["N", "2i", 0.2184, 0.8566, 0.8832], ["N", "2i", 0.2779, 0.3675, 0.3919], ["N", "2i", 0.305, 0.2293, 0.7549], ["N", "2i", 0.3748, 0.6699, 0.1841], ["N", "2i", 0.3842, 0.1487, 0.6621], ["N", "2i", 0.4235, 0.7898, 0.3015], ["N", "2i", 0.4223, 0.4567, 0.9566], ["H", "2i", 0.0392, 0.0831, 0.7087], ["H", "2i", 0.0267, 0.4088, 0.7287], ["H", "2i", 0.1115, 0.5526, 0.1666], ["H", "2i", 0.1334, 0.5007, 0.8893], ["H", "2i", 0.12, 0.0368, 0.4317], ["H", "2i", 0.1987, 0.9589, 0.302], ["H", "2i", 0.226, 0.8092, 0.9759], ["H", "2i", 0.2261, 0.9997, 0.9031], ["H", "2i", 0.2916, 0.3175, 0.4845], ["H", "2i", 0.2858, 0.5103, 0.4132], ["H", "2i", 0.3387, 0.822, 0.8532], ["H", "2i", 0.396, 0.3336, 0.3586]], "relaxed_in": "r²SCAN+rVV10", "starting_structure": "a measured one from the Crystallography Open Database"}, "values": {"refractive_index_at_long_wavelengths": 1.82, "electronic_permittivity": 3.31, "refractive_index_at_589_nm": 1.88, "refractive_index_at_589_nm_by_polarisation": {"at 23° from b": 1.66, "at 23° from a": 1.88, "at 28° from c": 2.08}, "birefringence_at_long_wavelengths": 0.341, "birefringence_at_589_nm": 0.419, "abbe_number": 17, "onset_of_direct_absorption_at_1_per_μm_eV": 3.69, "onset_above_band_gap_eV": 0.15, "onset_of_direct_absorption_at_10_per_μm_eV": 3.81, "direct_absorption_at_589_nm_per_μm": 0, "efficiency_of_an_ideal_solar_cell_0.5_μm_thick_by_direct_absorption_percent": 0.7}, "ground_state": {"method": "r²SCAN+rVV10", "program": "dft", "energy_above_hull_meV_per_atom": 255, "magnetic_order": "none"}, "notes_on_the_results": {"notes": ["The shift to HSE06's gap, of 1.31 eV, is probably set by d or f levels. It would then be false for the other transitions, and this spectrum far from the real one.", "Every transition is moved up by 1.31 eV, which makes the least direct gap 3.55 eV, as in HSE06. That is also its band gap, to within 0.02 eV.", "The transition across r²SCAN+rVV10's least direct gap, at the zone-boundary point k = (0, 0, 0.5), is forbidden or nearly so: its Kane energy 2|p|²/m is under 0.01 eV. The first transition at that point whose mean Kane energy is 1 eV or more lies 1.65 eV higher.", "Some polarisation reaches 1 per μm at 3.67 eV, and at 3.86 eV all of them do, a spread of 0.19 eV. The first polarisation lies at 29° from b and the last at 32° from b, 60° apart.", "Up to 11 eV, the mean ε₂, smoothed by 0.1 eV, has 6 peaks, of which the lowest in energy and the most prominent are 4.4 at 4.1 eV, 4.6 at 5.2 eV, 3.8 at 6.7 eV and 3.5 at 8.0 eV.", "If this gap lies between the filled and the empty d levels of Co, HSE06 may overstate it, since in pyrite it sets such levels over 1 eV farther apart than GW does (Zhang and Jiang, 2021, Front. Chem. 9, 747972). The onsets would then be too high, and the index too low."], "on_the_method": {"known_error": "In our test on pyrite, in which so large a shift was set by d levels, this method put the edge of absorption over 1 eV too high."}}, "run_times": {"this_property": ["HSE06 single point with band energies (58 atoms, 24 k-points, bands at 4 k-points): 80 s on 32 vCPUs (Intel Xeon).", "r²SCAN+rVV10 single point with independent-particle optics (58 atoms, 40 k-points, 249 bands, k·p interpolation between the k-points): 74 s on 16 vCPUs (Intel Xeon).", "r²SCAN+rVV10 single point with independent-particle optics (58 atoms, 40 k-points, 1 k-point for the optics, 83 empty bands): 56 s on 16 vCPUs (Intel Xeon).", "Together these used 77 vCPU-minutes."]}}